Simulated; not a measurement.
{"formula": "AuGaO2", "space_group": "R-3m", "property": "band gap", "method": {"name": "HSE06, without phonons or spin–orbit coupling, but for the values that name the coupling", "program": "dft", "known_error": "In our tests on 31 oxides and halides of Zn, Cd, Ga, In, Ge, Sn or Sb, HSE06's gap was nearly always narrower than the measured one, by 0.55 eV on average."}, "notes": ["HSE06's band edges were sought on its k-mesh, at points where the ground state's bands lie at or near their edges, and where its own levels pointed to a narrower gap. So a place that symmetry doesn't fix is usually taken from those bands, and is only rough.", "The change that spin–orbit coupling makes to the gap is from HSE06 made self-consistent with it.", "Coordinates of k are in the reciprocal axes of the conventional cell."], "values": {"band_gap_eV": 1.02, "gap_type": "indirect", "valence_top_at": "zone-boundary point k = (0, 0.5, 1)", "conduction_bottom_at": "Γ", "least_direct_gap_eV": 2.97, "least_direct_gap_at": "near k = (0.46, 0.01, 0.79)", "band_gap_with_spin_orbit_eV": 0.95, "least_direct_gap_with_spin_orbit_eV": 2.69}, "structure": {"cell": {"a": 3.003, "c": 18.48}, "sites": [["Au", "3a", 0, 0, 0], ["Ga", "3b", 0, 0, 0.5], ["O", "6c", 0, 0, 0.1132]], "relaxed_in": "r²SCAN", "starting_structure": "a calculated one from the Open Quantum Materials Database"}, "ground_state": {"method": "r²SCAN", "program": "dft", "energy_above_hull_meV_per_atom": 3, "band_gap_eV": 0.24, "band_gap_with_spin_orbit_eV": 0.19, "magnetic_order": "none"}, "run_times": {"this_property": ["HSE06 single point with band energies, 2 runs (4 atoms): 5 s (100 k-points, bands at 1 k-point) and 8 s (432 k-points, bands at 2 k-points) on 16 vCPUs (AMD EPYC).", "HSE06+SOC single point with band energies (4 atoms, 100 k-points, bands at 1 k-point): 28 s on 16 vCPUs (AMD EPYC).", "Together these used 11 vCPU-minutes."]}}